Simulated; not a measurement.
{"formula": "Ba2Si", "space_group": "Pnma", "property": "point defect", "of": {"defect": "Na on Ba's site", "site": ["Ba", "4c", 0.1464, 0.25, 0.5835]}, "method": {"name": "HSE06 supercell at one k-point, with the atoms held where r²SCAN left them after a search in PBEsol, and corrected for its size", "program": "VASP 6.6.1, with our DFT code for the band gap and the permittivities, and pydefect 0.10.1 for the correction"}, "notes": ["Only the nearest neighbours are listed, so longer bonds may be left out.", "A shallow level's depth isn't the hybrid's own, since the model takes its mass and permittivity from the study in r²SCAN."], "caution": "Some of these results are doubtful; see the notes after them.", "values": {"host_band_gap_eV": 0.3, "stable_charges": [0, -1], "transition_levels": [{"charges": "0/-1", "above_valence_band_eV": 0.0, "below_conduction_band_eV": 0.3, "kind": "shallow acceptor"}]}, "structure": {"cell": {"a": 8.465, "b": 5.411, "c": 10.121}, "sites": [["Ba", "4c", 0.0189, 0.25, 0.1715], ["Ba", "4c", 0.1464, 0.25, 0.5835], ["Si", "4c", 0.2492, 0.25, 0.9003]], "relaxed_in": "r²SCAN", "starting_structure": "a calculated one from the Materials Project"}, "ground_state": {"method": "r²SCAN", "program": "our DFT code", "energy_above_hull_meV_per_atom": 0, "magnetic_order": "none"}, "notes_on_the_results": {"notes": ["Charges from +3 to −1 were calculated, in a supercell of 48 atoms whose images lie 13.2 Å apart. There, at one mean-value k-point, away from Γ, VASP relaxed 21 defect structures with PBEsol, and then, with r²SCAN, the best at each charge that the defect held. A relaxation stops, often at its first step in the second functional, once it is predicted to gain under 4 meV more in the first or 8 meV in the second, and that gain is counted. One that runs out of steps may have up to 50 meV left. The size correction (after Kumagai and Oba) uses a static permittivity of 26 to 39 by axis, from our DFT code's perturbation theory with r²SCAN. That functional gives this crystal a direct gap of only 0.16 eV, so the permittivity is a rough one, from a coarse k-mesh that avoids the points of high symmetry. Of two sites it is on the one that is lowest at a charge of −1, by 0.07 eV in PBEsol. Its other charges were started only there, and on another site its levels may differ.", "VASP then ran HSE06 on two of the defect's structures and on the perfect cell, with the atoms held. Those are the states that were stable in r²SCAN or might become so, and the hybrid hasn't tested any other charge. The valence-band top is the perfect cell's highest level, moved by r²SCAN's step from its k-point to the true top, and the gap of 0.3 eV is HSE06's by our DFT code.", "As the Fermi level rises through the gap, the defect's charge goes from 0 to −1. (0/−1) is shallow: no deeper state of its hole was found, and a hydrogen-like model with a calculated band mass of 0.41 free-electron masses binds it by under 0.01 eV. No positive state was found to be stable in the gap.", "Counting from the valence-band top, the study from r²SCAN's energies, in the same gap, has (0/−1) shallow, under 0.01 eV from the valence-band top by a hydrogen-like model.", "At a charge of −1, it has 4 Si at 3.30 to 3.43 Å and 7 Ba at 3.79 to 3.94 Å, where Ba had 4 Si at 3.32 to 3.40 Å and 7 Ba at 3.93 to 4.07 Å.", "In HSE06 some of the charge is in a band at a charge of 0, so that state is left out.", "These further numbers aren't settled. A state at a charge of 0 isn't counted, since some of the charge is in a band. If it is counted, then by HSE06's own states, at 0 and −1, (0/−1) lies 0.12 eV inside the valence band. The energy of so spread a hole depends on the cell. At its one k-point, the perfect crystal's highest filled level lies 0.30 eV below the valence-band top, and the hole gains up to 0.07 eV by exchange with itself.", "The remaining notes are on the crystal's structure and ground state.", "In r²SCAN, a gap as narrow as this crystal's is often half the real one, or less."], "on_the_method": {"known_error": "Only two deep acceptors' levels were checked, which were 0.06 and 0.13 eV deeper than measured."}}, "run_times": {"this_property": ["Our DFT code, r²SCAN single point, 2 runs (12 atoms): 10 s (24 k-points) and 18 s (90 k-points) on 4 vCPUs (Intel Xeon).", "Our DFT code, HSE06 single point with band energies, 2 runs (12 atoms, 32 k-points): 69 s (bands at 2 k-points) and 92 s (bands at 4 k-points) on 32 vCPUs (Intel Xeon).", "Our DFT code, r²SCAN single point with band energies (12 atoms, 54 k-points, bands at 4 k-points): 15 s on 4 vCPUs (Intel Xeon).", "Our DFT code, r²SCAN DFPT permittivity and Born charges with their ground state (12 atoms, 24 k-points): 3.1 min on 16 vCPUs (Intel Xeon).", "Our DFT code, r²SCAN DFPT Γ-point phonons with their ground state (12 atoms, 24 k-points): 5.2 min on 16 vCPUs (Intel Xeon).", "pydefect, finite-size charge corrections, 24 runs: 1 to 3 s each on 4 vCPUs, summing to 54 s.", "Its runs, timed or not, include those on the perfect crystal, and the semilocal search for the defect's structures."]}}